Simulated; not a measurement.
{"subject": "Diffusion of one Mn adatom at a B step (with a triangular microfacet) of Cu(111)", "series": ["Adatoms at a B step (with a triangular microfacet) of Cu(111), in which the adatom changes", "Mn adatoms at a B step (with a triangular microfacet) of metals' close-packed faces, in which the substrate's metal changes"], "substrate": "The cell has Cu₉₆ and one adatom, in 10.07 × 11.81 Å at 90°, and is 24.2 Å high. It was cut from the fcc crystal (a = 3.561 Å in r²SCAN+rVV10), with close-packed rows along x, and its lowest 48 atoms are held. The slab is the vicinal (3 3 2) face, whose straight steps have no kinks and lie only five or six rows apart. The clean slab was relaxed in each semilocal method, also from one random shake, which found nothing lower by over 0.02 eV. No other reconstruction was tried, whatever the real face does.", "method": {"r²SCAN+rVV10": "Plane-wave PAW in the DFT code, with a cutoff of 510 eV (the middle of a smooth one), 3 × 3 k-points centred on Γ, Gaussian smearing of 0.15 eV extrapolated to zero, and a dipole correction. Spin is collinear, with a free moment. Each site and saddle is converged to 0.03 eV/Å on DFT's own forces, and each saddle's DFT curvature along its path is negative or nearly zero, unless a doubt says otherwise. Forces had an SCF tolerance of 1e-6 eV an atom, which is looser than the default. Each energy had the default, and the program's search for lower electronic states.", "PBEsol": "Converged in the same way at its own lattice constant (+0.1%), with a cutoff of 420 eV. Its points began at r²SCAN+rVV10's, and it had no search of its own for other sites or paths.", "RPBE": "Converged in the same way at its own lattice constant (+3.2%), with a cutoff of 420 eV. Its points began at r²SCAN+rVV10's, and it had no search of its own for other sites or paths.", "search": "The learned potential PET-OMat-S v1.0.0, corrected to this case's 28 r²SCAN+rVV10 points, proposed the structures. From 17 unlike places it found 5 sites and traced 4 paths between sites, and 1 exchange with one surface atom, of which DFT followed the lowest if it came within about 0.6 eV of the hops. Every energy here is DFT's, but which sites a saddle joins, and the stability of each point in other directions, rest on that corrected potential.", "left_out": "The energies have no zero-point or thermal part, and no spin–orbit coupling. The cell is neutral, and the surface has no defects but those named."}, "known_errors": ["Against 5 measured barriers along steps, r²SCAN+rVV10's median error is 35% (0.27 eV), and against 10 measured Ehrlich–Schwoebel barriers it is 0.15 eV (120% of their mean size), with 0.68 eV the worst. PBEsol's are 39% and 136%, and RPBE's 30% and 98%. Always guessing the median measured value would err by 18% and 0.05 eV (44%), so both miss our marks. It was noticed afterwards that one measured descent probably counts from a trap at the step's brink. Counted so, r²SCAN+rVV10's median error falls to 0.10 eV (85%), which still misses. Real steps have kinks, at which descent can be easier. On flat faces, mostly of metals, r²SCAN+rVV10's barriers have a median error of 26% against 87 measurements, which misses our mark of 20%.", "Against 26 measured adsorption energies of metal atoms, nearly all on metals, r²SCAN+rVV10's median error is 26% (0.53 eV; always guessing the measured median gives 15%), and it binds too strongly in 21. That misses our mark of 10%.", "A harder search from other starts, begun on another potential, was made for 7 random cases of this sort (1 slower one had not ended, and may do worse). It changed none of 27 barriers by over 0.03 eV, and 1 more had a value in only one of the searches. Rearranged structures are only met by chance, and it met one over 0.1 eV below the usual search's lowest in none of those cases.", "In 4 random cases at steps, one more layer with a finer k-mesh and more vacuum changed barriers by a mean of 0.02 eV (4% of their mean size) and at most 0.05 eV, and adsorption energies by a mean of 0.01 eV (1% or less of their mean size) and at most 0.01 eV. It changed one case's Ehrlich–Schwoebel barriers by more, from +0.09 to -0.06 eV by a hop, and from -0.07 to -0.16 by exchange. Wider terraces weren't tried. "], "meanings": "An adsorption energy is from the clean slab and the free atom, and is negative where the atom binds. The terrace's hop runs along the step, between the first and second rows behind the edge's own. A barrier for descending counts from the lowest site at the brink, or from the terrace's if the brink has none. An Ehrlich–Schwoebel barrier is the descent's saddle less that of the terrace's hop. In an exchange the adatom takes the place of an atom of the edge, and pushes it out to the step's foot. Exchange on the terrace and along the foot isn't covered, though on some (100) faces it is the terrace's easier move.", "energies_eV": {"barrier for hopping on the terrace": {"r²SCAN+rVV10": 0.028, "PBEsol": 0.03, "RPBE": 0.025}, "barrier for hopping along the step's foot": {"r²SCAN+rVV10": 0.208, "PBEsol": 0.236, "RPBE": 0.2}, "barrier for descending by a hop": {"r²SCAN+rVV10": 0.529, "PBEsol": 0.578, "RPBE": 0.456}, "Ehrlich–Schwoebel barrier, by a hop": {"r²SCAN+rVV10": 0.52, "PBEsol": 0.558, "RPBE": 0.428}, "barrier for descending by exchange": {"r²SCAN+rVV10": 0.202, "PBEsol": 0.159, "RPBE": 0.141}, "Ehrlich–Schwoebel barrier, by exchange": {"r²SCAN+rVV10": 0.193, "PBEsol": 0.138, "RPBE": 0.114}, "energy at the step's foot, from the terrace": {"r²SCAN+rVV10": -0.699, "PBEsol": -0.757, "RPBE": -0.589}, "adsorption energy at the step's foot": {"r²SCAN+rVV10": -3.407, "PBEsol": -3.641, "RPBE": -2.653}}, "agreement_between_methods": ["The barrier for hopping along the step's foot spans 0.036 eV among these 3 methods, or 17% of their mean size.", "The adsorption energy at the step's foot spans 0.988 eV among these 3 methods, or 31% of their mean size.", "Of descent by a hop and descent by exchange, descent by exchange is lower in r²SCAN+rVV10, PBEsol and RPBE.", "They agree on the sign of each energy that more than one of them gives."], "rates_per_second": {"about": "At 25, 100, 250 and 400 °C, for crossing one copy of that saddle from the site that its barrier counts from, by transition-state theory with no tunnelling or recrossing. Every method takes r²SCAN+rVV10's prefactors, which treat the adatom alone, on a held slab, as a quantum harmonic oscillator. The prefactors haven't been checked against measurements, and an error of 0.1 eV in a barrier changes a rate 49-fold at 25 °C and 5.6-fold at 400 °C.", "hopping on the terrace": {"prefactor": "1.6e12, 1.6e12, 1.6e12, 1.6e12 (from vibrations of 2.1, 2.4 and 5.5 THz at the site, and 3.0 and 5.6 THz across the saddle)", "note": "The barrier is under 3 kT from 25 °C in r²SCAN+rVV10, PBEsol and RPBE. The motion is then no longer by separate hops, and the rate is only a scale.", "r²SCAN+rVV10": "5.3e11, 6.6e11, 8.5e11, 9.8e11", "PBEsol": "4.9e11, 6.2e11, 8.1e11, 9.4e11", "RPBE": "6.0e11, 7.3e11, 9.1e11, 1.0e12", "fastest_over_slowest": "1.2, 1.2, 1.1, 1.1"}, "hopping along the step's foot": {"prefactor": "2.0e12, 2.0e12, 2.0e12, 2.0e12 (from vibrations of 2.5, 4.1 and 5.1 THz at the site, and 4.8 and 5.3 THz across the saddle)", "r²SCAN+rVV10": "6.2e8, 3.2e9, 2.0e10, 5.6e10", "PBEsol": "2.1e8, 1.3e9, 1.1e10, 3.5e10", "RPBE": "8.5e8, 4.0e9, 2.4e10, 6.5e10", "fastest_over_slowest": "4.1, 3.1, 2.2, 1.9"}, "descending by a hop": {"prefactor": "1.9e12, 1.9e12, 1.9e12, 1.9e12 (from vibrations of 2.0, 2.5 and 5.5 THz at the site, and 2.8 and 5.1 THz across the saddle)", "r²SCAN+rVV10": "2.2e3, 1.4e5, 1.5e7, 2.1e8", "PBEsol": "3.2e2, 3.0e4, 5.1e6, 8.9e7", "RPBE": "3.7e4, 1.3e6, 7.7e7, 7.3e8", "fastest_over_slowest": "1.2e2, 44, 15, 8.2"}, "descending by exchange": {"prefactor": "1.6e12, 1.6e12, 1.6e12, 1.6e12 (assumed to be that for hopping on the terrace, so these rates may be tenfold off or more)", "note": "The barrier is under 3 kT from 400 °C in PBEsol and RPBE. The motion is then no longer by separate hops, and the rate is only a scale.", "r²SCAN+rVV10": "6.1e8, 3.0e9, 1.8e10, 4.9e10", "PBEsol": "3.2e9, 1.1e10, 4.7e10, 1.0e11", "RPBE": "6.5e9, 2.0e10, 6.9e10, 1.4e11", "fastest_over_slowest": "11, 6.7, 3.9, 2.9"}}, "sites_and_saddles_in_r²SCAN+rVV10": {"terrace site": {"nearest_neighbours_A": "1 Cu at 2.45, 1 Cu at 2.46, 1 Cu at 2.49", "distance_beyond_the_edge's_row_A": -3.65, "height_over_the_edge's_row_A": 2.03, "most_displaced_atom_of_the_slab": "Cu, by 0.05 Å", "adatom's_Bader_charge_e": 0.59, "adatom's_Hirshfeld_moment_muB": 4.85, "cell's_moment_muB": 4.82, "change_in_the_work_function_eV": -0.56, "atoms_around_the_adatom_A": "Mn 0.00 0.00 0.00; Cu 1.29 -0.31 -2.07; Cu -1.29 -0.31 -2.07; Cu 0.00 1.85 -1.66; Cu 0.00 -2.42 -2.36; Cu 2.50 1.82 -1.63; Cu -2.51 1.82 -1.63; Cu 0.00 0.79 -3.94"}, "saddle on the terrace": {"energy_over_the_terrace_site_eV": 0.028, "nearest_neighbours_A": "1 Cu at 2.40, 1 Cu at 2.41, 2 Cu at 2.83", "distance_beyond_the_edge's_row_A": -3.23, "height_over_the_edge's_row_A": 2.02, "most_displaced_atom_of_the_slab": "Cu, by 0.10 Å", "adatom's_Bader_charge_e": 0.59, "adatom's_Hirshfeld_moment_muB": 4.85, "cell's_moment_muB": 4.82, "change_in_the_work_function_eV": -0.56, "adatom's_rough_share_of_the_motion_along_the_path": 0.98, "atoms_around_the_adatom_A": "Mn 0.00 0.00 0.00; Cu 0.66 -0.75 -2.18; Cu -0.68 1.48 -1.78; Cu 1.84 1.38 -1.65; Cu -1.86 -0.70 -2.02; Cu -0.63 -2.85 -2.45; Cu 3.15 -0.72 -2.08; Cu 0.62 3.53 -1.41; Cu -3.16 1.42 -1.71; Cu -0.63 0.38 -4.00"}, "site at the brink": {"energy_over_the_terrace_site_eV": 0.019, "nearest_neighbours_A": "2 Cu at 2.45, 1 Cu at 2.51", "distance_beyond_the_edge's_row_A": -1.49, "height_over_the_edge's_row_A": 2.01, "most_displaced_atom_of_the_slab": "Cu, by 0.05 Å", "adatom's_Bader_charge_e": 0.56, "adatom's_Hirshfeld_moment_muB": 4.86, "cell's_moment_muB": 4.89, "change_in_the_work_function_eV": -0.55, "atoms_around_the_adatom_A": "Mn 0.00 0.00 0.00; Cu -1.30 -0.31 -2.06; Cu 1.30 -0.31 -2.06; Cu 0.00 1.83 -1.72; Cu 0.00 -2.41 -2.36; Cu 2.50 1.80 -1.69; Cu -2.50 1.80 -1.69; Cu 0.00 0.84 -3.95"}, "saddle of the descent by a hop": {"energy_over_the_terrace_site_eV": 0.548, "nearest_neighbours_A": "2 Cu at 2.42", "distance_beyond_the_edge's_row_A": 1.0, "height_over_the_edge's_row_A": 1.76, "most_displaced_atom_of_the_slab": "Cu, by 0.04 Å", "adatom's_Bader_charge_e": 0.51, "adatom's_Hirshfeld_moment_muB": 5.02, "cell's_moment_muB": 4.96, "change_in_the_work_function_eV": -0.57, "adatom's_rough_share_of_the_motion_along_the_path": 0.98, "atoms_around_the_adatom_A": "Mn 0.00 0.00 0.00; Cu 1.29 -0.69 -1.92; Cu -1.29 -0.69 -1.93; Cu 0.00 -2.79 -2.19; Cu 0.00 0.52 -3.66; Cu -3.77 -0.68 -1.90; Cu 3.77 -0.68 -1.90"}, "saddle of the descent by exchange": {"energy_over_the_terrace_site_eV": 0.221, "nearest_neighbours_A": "1 Cu at 2.39, 2 Cu at 2.48", "distance_beyond_the_edge's_row_A": -0.82, "height_over_the_edge's_row_A": 1.71, "most_displaced_atom_of_the_slab": "Cu, by 0.78 Å", "adatom's_Bader_charge_e": 0.56, "adatom's_Hirshfeld_moment_muB": 4.71, "cell's_moment_muB": 4.79, "change_in_the_work_function_eV": -0.42, "adatom's_rough_share_of_the_motion_along_the_path": 0.24, "atoms_around_the_adatom_A": "Mn 0.00 0.00 0.00; Cu 0.00 1.88 -1.48; Cu 1.27 -1.05 -1.85; Cu -1.27 -1.05 -1.85; Cu 2.38 1.09 -1.49; Cu -2.38 1.09 -1.49; Cu 0.00 0.16 -3.67; Cu 0.00 -3.15 -2.20"}, "site at the step's foot": {"energy_over_the_terrace_site_eV": -0.699, "nearest_neighbours_A": "1 Cu at 2.52, 2 Cu at 2.53, 2 Cu at 2.60", "distance_beyond_the_edge's_row_A": 2.29, "height_over_the_edge's_row_A": 0.09, "most_displaced_atom_of_the_slab": "Cu, by 0.06 Å", "adatom's_Bader_charge_e": 0.65, "adatom's_Hirshfeld_moment_muB": 4.66, "cell's_moment_muB": 4.84, "change_in_the_work_function_eV": -0.21, "atoms_around_the_adatom_A": "Mn 0.00 0.00 0.00; Cu 0.00 -1.08 -2.28; Cu -1.27 1.10 -1.90; Cu 1.27 1.10 -1.90; Cu -1.24 -2.24 -0.45; Cu 1.24 -2.24 -0.45; Cu -2.51 -1.04 -2.21; Cu 2.52 -1.04 -2.21; Cu 0.00 3.18 -1.49"}, "saddle along the step's foot": {"energy_over_the_terrace_site_eV": -0.491, "nearest_neighbours_A": "1 Cu at 2.36, 1 Cu at 2.41, 2 Cu at 2.71", "distance_beyond_the_edge's_row_A": 2.25, "height_over_the_edge's_row_A": 0.09, "most_displaced_atom_of_the_slab": "Cu, by 0.18 Å", "adatom's_Bader_charge_e": 0.67, "adatom's_Hirshfeld_moment_muB": 4.68, "cell's_moment_muB": 4.84, "change_in_the_work_function_eV": -0.23, "adatom's_rough_share_of_the_motion_along_the_path": 0.93, "atoms_around_the_adatom_A": "Mn 0.00 0.00 0.00; Cu 0.00 1.22 -2.02; Cu 0.00 -2.36 -0.44; Cu -1.24 -1.00 -2.19; Cu 1.24 -1.00 -2.19; Cu -2.49 1.11 -1.84; Cu 2.50 1.11 -1.84; Cu -2.48 -2.19 -0.44; Cu 2.48 -2.19 -0.44; Cu -1.27 3.25 -1.51; Cu 1.27 3.25 -1.51; Cu 0.00 0.01 -4.17; Cu 0.00 -3.22 -2.68"}}, "clean_surface": {"work_function_eV": {"r²SCAN+rVV10": 4.74, "PBEsol": 4.77, "RPBE": 4.43}}, "free_atom": {"moment_muB": {"r²SCAN+rVV10": 5.0, "PBEsol": 5.0, "RPBE": 5.0}}, "run_times": ["r²SCAN+rVV10 relaxation of a bulk metal in the DFT code (1 atoms): 8 s on 8 vCPUs (AMD EPYC).", "r²SCAN+rVV10 relaxation of a clean slab (96 atoms): 491 s on 16 vCPUs (AMD EPYC).", "search for sites and paths on the learned potential PET-OMat-S v1.0.0 (97 atoms): 176 s on 8 vCPUs (AMD EPYC).", "r²SCAN+rVV10 single points that steer the search in the DFT code, 7 runs (97 atoms): 209 to 559 s each on 16 vCPUs (AMD EPYC, Intel Xeon, Intel Xeon 6975P-C).", "search for sites and paths on the learned potential PET-OMat-S v1.0.0, corrected to the DFT points so far, 3 runs (97 atoms): 190 to 303 s each on 8 vCPUs (AMD EPYC, Intel Xeon).", "r²SCAN+rVV10 points that settle a minimum, and its search for lower states, in the DFT code, 4 runs (97 atoms): 652 to 2,864 s each on 16 vCPUs (AMD EPYC, Intel Xeon 6975P-C, Intel Xeon Platinum 8488C).", "r²SCAN+rVV10 points that settle a saddle, and its search for lower states, in the DFT code, 4 runs (97 atoms): 1,100 to 2,277 s each on 16 vCPUs (AMD EPYC, AMD EPYC 9755, Intel Xeon).", "r²SCAN+rVV10 single point of a clean slab, with the search for lower states, in the DFT code (96 atoms): 958 s on 16 vCPUs (Intel Xeon).", "r²SCAN+rVV10 states of a free atom in the DFT code (1 atoms): 39 s on 8 vCPUs (AMD EPYC).", "r²SCAN+rVV10 single points for the adatom's vibrations in the DFT code, 6 runs (97 atoms): 1,203 to 2,790 s each on 16 vCPUs (AMD EPYC, Intel Xeon, Intel Xeon 6975P-C).", "PBEsol relaxation of a bulk metal in the DFT code (1 atoms): 7 s on 8 vCPUs (AMD EPYC).", "PBEsol relaxation of a clean slab, 2 runs (96 atoms): 31 to 380 s each on 16 vCPUs (AMD EPYC).", "PBEsol single point of a clean slab, with the search for lower states, in the DFT code (96 atoms): 314 s on 16 vCPUs (AMD EPYC).", "PBEsol states of a free atom in the DFT code (1 atoms): 10 s on 8 vCPUs (AMD EPYC).", "PBEsol points that settle a saddle, and its search for lower states, in the DFT code, 4 runs (97 atoms): 701 to 1,785 s each on 16 vCPUs (Intel Xeon, Intel Xeon 6975P-C).", "PBEsol points that settle a minimum, and its search for lower states, in the DFT code, 3 runs (97 atoms): 466 to 788 s each on 16 vCPUs (Intel Xeon).", "RPBE relaxation of a bulk metal in the DFT code (1 atoms): 6 s on 8 vCPUs (AMD EPYC).", "RPBE relaxation of a clean slab, 2 runs (96 atoms): 41 to 372 s each on 16 vCPUs (AMD EPYC).", "RPBE single point of a clean slab, with the search for lower states, in the DFT code (96 atoms): 398 s on 16 vCPUs (AMD EPYC).", "RPBE states of a free atom in the DFT code (1 atoms): 13 s on 8 vCPUs (AMD EPYC).", "RPBE points that settle a saddle, and its search for lower states, in the DFT code, 4 runs (97 atoms): 614 to 1,240 s each on 16 vCPUs (AMD EPYC, AMD EPYC 9755, Intel Xeon 6975P-C).", "RPBE points that settle a minimum, and its search for lower states, in the DFT code, 3 runs (97 atoms): 827 to 979 s each on 16 vCPUs (AMD EPYC 9755, Intel Xeon, Intel Xeon Platinum 8488C)."]}